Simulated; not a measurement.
{"formula": "Sr2NbN3", "space_group": "C2/c", "property": "Seebeck coefficient against doping and temperature", "of": {"carriers": "holes"}, "method": {"name": "Boltzmann equation at a constant relaxation time, on r²SCAN's bands with spin–orbit coupling", "program": "The DFT code and BoltzTraP2 26.3.1", "known_error": "In our only tests with gaps over 1 eV in r²SCAN, on three oxides and TiCoSb, whose gaps reach 2.2 eV, it fell short of all 14 measured coefficients, typically by a third. Our checks add no k-points between the lines that a note describes, so a value can occasionally be off by several times what they show, above all where many bands cross near an edge, as in a supercell."}, "notes": ["Each mass is that of one parabolic band with as many holes and the same conductivity or Seebeck coefficient.", "The values without an axis are for grains of all orientations side by side. In so low a symmetry the axes are the conductivity's principal ones, which are found anew at each doping and temperature.", "While one sign of carrier conducts, the coefficient depends on how the relaxation time changes with energy, and not on its length. The second set of values has scattering in proportion to the density of states, which in doped crystals missed measurements by more, nearly always falling short, and sometimes had the wrong sign.", "Doping only moves the Fermi level in the static crystal's bands, which is crude at 10²¹ per cm³. Phonon drag and polarons are left out, and whether the crystal can be so doped or so heated isn't calculated.", "The remaining notes are on the crystal's structure and ground state.", "The gap in r²SCAN is typically 20 to 30% too narrow, by our tests."], "caution": "Some of these results are doubtful; see the notes after them.", "values": {"net_doping_per_cm3": [1e+18, 1e+19, 1e+20, 1e+21], "seebeck_coefficient_microvolt_per_K": {"300 K": [644, 447, 260, 106], "600 K": [748, 550, 353, 166], "900 K": [796, 598, 400, 207]}, "seebeck_coefficient_with_scattering_by_density_of_states_microvolt_per_K": {"300 K": [548, 351, 163, 44], "600 K": [665, 467, 272, 99], "900 K": [730, 531, 334, 147]}, "seebeck_coefficient_by_axis_microvolt_per_K": {"best conducting": {"300 K": [648, 451, 263, 106], "600 K": [747, 549, 352, 164], "900 K": [793, 595, 397, 203]}, "second": {"300 K": [666, 470, 283, 118], "600 K": [764, 566, 368, 178], "900 K": [810, 612, 414, 220]}, "third": {"300 K": [599, 402, 214, 80], "600 K": [717, 519, 324, 148], "900 K": [778, 580, 383, 194]}}, "conductivity_over_relaxation_time_1e18_per_ohm_m_s": {"300 K": [0.011, 0.11, 1.1, 8.4], "600 K": [0.0074, 0.073, 0.72, 6.2], "900 K": [0.0053, 0.053, 0.52, 4.7]}, "conductivity_over_relaxation_time_by_axis_1e18_per_ohm_m_s": {"best conducting": {"300 K": [0.021, 0.21, 2.0, 16], "600 K": [0.014, 0.14, 1.4, 12], "900 K": [0.0099, 0.099, 0.97, 8.7]}, "second": {"300 K": [0.0074, 0.073, 0.72, 6.5], "600 K": [0.0057, 0.057, 0.56, 5.0], "900 K": [0.0044, 0.044, 0.43, 4.0]}, "third": {"300 K": [0.0052, 0.052, 0.46, 2.4], "600 K": [0.0025, 0.025, 0.24, 1.8], "900 K": [0.0016, 0.016, 0.16, 1.3]}}, "fermi_level_below_the_valence_band_top_eV": {"300 K": [-0.12, -0.06, 0.0, 0.09], "600 K": [-0.32, -0.21, -0.08, 0.05], "900 K": [-0.55, -0.37, -0.19, 0.0]}, "conductivity_mass_in_electron_masses": {"300 K": [2.5, 2.5, 2.6, 3.4], "600 K": [3.8, 3.8, 3.9, 4.6], "900 K": [5.3, 5.3, 5.4, 6.0]}, "seebeck_mass_in_electron_masses": {"300 K": [3.2, 3.2, 3.4, 3.9], "600 K": [3.6, 3.6, 3.6, 3.6], "900 K": [3.5, 3.5, 3.5, 3.4]}, "highest_power_factor_over_relaxation_time_1e10_W_per_m_K2_s": {"300 K": 11, "600 K": 17, "900 K": 20}, "doping_at_that_power_factor_per_cm3": {"300 K": 5e+20, "600 K": 9e+20, "900 K": 1e+21}, "seebeck_coefficient_at_that_power_factor_microvolt_per_K": {"300 K": 146, "600 K": 178, "900 K": 207}, "gap_of_these_bands_eV": 2.7}, "structure": {"cell": {"a": 6.022, "b": 11.237, "c": 12.567, "beta": 92.53}, "sites": [["Sr", "8f", 0.2301, 0.1157, 0.4227], ["Sr", "8f", 0.2414, 0.2017, 0.8578], ["Nb", "8f", 0.2333, 0.4987, 0.3368], ["N", "4e", 0, 0.5874, 0.25], ["N", "4e", 0, 0.998, 0.25], ["N", "8f", 0.1669, 0.338, 0.3749], ["N", "8f", 0.2097, 0.0929, 0.0406]], "relaxed_in": "r²SCAN", "starting_structure": "a calculated one from the Materials Project"}, "ground_state": {"method": "r²SCAN", "program": "dft", "energy_above_hull_meV_per_atom": 0, "magnetic_order": "none"}, "notes_on_the_results": {"notes": ["The bands have a gap of 2.70 eV, against a gap of 2.70 eV without spin–orbit coupling.", "The sums count the calculated bands' states within 1.2 eV of the band edges, with BoltzTraP2's limit on the Fermi function's argument (fd._FD_XMAX) set to 60. For the second set, our script finds the mean squared velocity at each energy in bins of 0.005 meV, on up to eight randomly shifted k-meshes.", "BoltzTraP2 interpolated the bands from 428 k-points that symmetry leaves distinct, and misses further points near the edges by about 3 meV. The crystal's lattice planes lie up to 12.6 Å apart, so each k-point near a band edge was put on a line of 12 across the zone, at right angles to those planes. As a check, the sums were repeated with lines of half as many, and with a Fourier series that is smoother from one line to the next, each time with other random shifts. That changes the given tables of Seebeck coefficients and conductivities by 5% or less, with a coefficient's size taken as at least 86 μV/K and at most 500.", "The highest power factor is sought among the dopings of 10¹⁷ to 10²¹ per cm³ that give the coefficient the carriers' own sign, and leave the Fermi level within 0.5 eV of the gap. At 900 K it is still rising at one of those limits.", "The remaining notes are on the crystal's structure and ground state.", "Learned potentials relaxed some other structures of this formula and put them higher, and DFT didn't calculate them, so one may still be lower."]}, "run_times": {"this_property": ["r²SCAN+SOC single point with band energies, 2 runs (24 atoms, 24 k-points): 36 s (bands at 34 k-points) and 2.8 min (bands at 175 k-points) on 16 vCPUs (AMD EPYC).", "r²SCAN+SOC single point with band energies, 2 runs (24 atoms, 24 k-points): 3.9 min (bands at 130 k-points) and 5.4 min (bands at 131 k-points) on 16 vCPUs (Intel Xeon).", "BoltzTraP2, band interpolation and Boltzmann transport, 3 runs (24 atoms, 22 bands): from 24 s (218 irreducible k-points) to 29 s (428 irreducible k-points) on 4 vCPUs (AMD EPYC), summing to 77 s.", "Together these used 3.5 vCPU-hours."]}}